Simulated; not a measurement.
{"formula": "WTe2", "space_group": "Pmn2_1", "property": "the optical frequencies, with the atoms that move in each", "method": {"name": "lattice dynamics at Γ, starting from the crystal as relaxed in MS2", "program": "VASP 6.6.1", "run_in": "MS2", "as_run": ["VASP calculated the vibrations at Γ from displacements in MS2, for the relaxed crystal."], "in_general": "The harmonic frequencies at the zone centre of the primitive cell are calculated in the ground state's own method and magnetic order, for a metal or an insulator. They leave out the longitudinal shift, anharmonicity and the rest of the zone, so they can't show that a crystal is stable. Against 15 or more crystals' measurements, r²SCAN's and HSE06's highest frequency was typically 2 or 3% off, more if soft. Our DFT code gives the force constants, or VASP the forces on displaced atoms, from which our own scripts take them. The scripts impose the crystal's symmetry and the acoustic sum rule, and find the modes."}, "notes": ["VASP calculated the vibrations at Γ from displacements in MS2, for the relaxed crystal."], "caution": "Some of these results are doubtful; see the notes after them.", "values": {"lowest_optical_vibration_at_Γ_in_cm⁻¹": 4, "highest_vibration_at_Γ_without_the_longitudinal_shift_in_cm⁻¹": 245}, "structure": {"cell": {"a": 3.429, "b": 6.251, "c": 15.118}, "sites": [["W", "2a", 0, 0.0506, 0], ["W", "2a", 0, 0.592, 0.4871], ["Te", "2a", 0, 0.2004, 0.3969], ["Te", "2a", 0, 0.3091, 0.8563], ["Te", "2a", 0, 0.6589, 0.0902], ["Te", "2a", 0, 0.8502, 0.6309]], "relaxed_in": "MS2", "starting_structure": "a calculated one from the Materials Project"}, "notes_on_the_results": {"notes": ["Optical vibrations at Γ in cm⁻¹, each with the element that has the largest share of its kinetic energy: 4 (58% Te), 14 (58% Te), 15 (58% Te), 82 (84% Te), 84 (84% Te), 90 (64% Te), 91 (65% Te), 110 (100% Te), 110 (100% Te), 114 (92% Te), 115 (92% Te), 120 (82% Te), 121 (82% Te), 131 (92% Te), 133 (90% Te), 133 (87% Te), 134 (92% Te), 134 (91% Te), 135 (88% Te), 159 (50% W), 160 (50% W), 162 (87% Te), 164 (87% Te), 168 (64% W), 168 (64% W), 181 (57% Te), 181 (58% Te), 218 (74% W), 219 (67% W), 221 (70% W), 222 (76% W), 245 (51% W), 245 (52% W).", "The lowest frequency is too near zero to tell whether the crystal would distort, since for such a vibration a real one under 20 cm⁻¹ can't be told from an imaginary one.", "Each element's frequency in cm⁻¹, if one of its atoms moved in every primitive cell, all in step, with the other atoms held, as a root mean square over sites and directions: W 164 and Te 134. That leaves out the forces between an atom and its own copies, the nearest 3.4 Å away, so an atom that moved alone could be far faster. The root mean square of all the frequencies at Γ, with the three acoustic ones as zero, is 145 cm⁻¹."], "on_the_method": {"caveats": ["The lowest frequency is too near zero to tell whether the crystal would distort, since for such a vibration a real one under 20 cm⁻¹ can't be told from an imaginary one."]}}, "run_times": {"this_calculation": ["VASP, MS2 forces in one displaced cell for Γ phonons, 24 runs (12 atoms, 294 k-points): 5.8 to 37 min each on 16 vCPUs, summing to 5.4 h."]}}